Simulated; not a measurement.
{"formula": "La4Pt2O", "space_group": "I4/mmm", "property": "Bader charges", "method": {"name": "r²SCAN, with Bader's analysis of the density", "program": "our DFT code", "known_error": "In our tests on over 100 crystals, our DFT code's and VASP's mean charges of an element differed by 0.01 e in the median, and by about 0.3 e at most, in perchlorates, where our DFT code's match a calculation with all the electrons."}, "notes": ["Sites are numbered by element in the order of the structure's list, and are given only where an element's atoms differ by 0.05 e or more.", "A Bader charge is not an oxidation state: in a salt it's usually smaller, and in an alloy it also counts how the atoms share the space.", "Our own script averages the atoms' charges, and gives any maximum of the density on a bond between two like atoms of a non-metal or metalloid to those atoms.", "Electrons between the atoms, as in an electride, count as an atom's unless the density has a maximum there.", "The values leave out spin–orbit coupling."], "structure": {"cell": {"a": 4.938, "c": 14.858}, "sites": [["La", "4c", 0, 0.5, 0], ["La", "4e", 0, 0, 0.1881], ["Pt", "4e", 0, 0, 0.372], ["O", "2a", 0, 0, 0]], "relaxed_in": "r²SCAN", "starting_structure": "a calculated one from the Alexandria database"}, "values": {"mean_charges_e": {"La": 1.44, "Pt": -2.16, "O": -1.43}, "charges_of_unlike_sites_e": {"La1": 1.5, "La2": 1.38}, "mean_basin_volumes_Å3": {"La": 23.5, "Pt": 37.3, "O": 12.7}}, "ground_state": {"method": "r²SCAN", "program": "our DFT code", "energy_above_hull_meV_per_atom": 70, "magnetic_order": "none"}, "run_times": {"this_property": ["Our DFT code, r²SCAN single point with Bader charges (7 atoms, 512 k-points): 37 s on 4 vCPUs (Intel Xeon)."]}}